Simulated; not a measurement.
{"formula": "RbNaAgF6", "space_group": "C2", "property": "Bader charges", "method": {"name": "r²SCAN, with Bader's analysis of the density", "program": "our DFT code", "known_error": "In our tests on over 100 crystals, our DFT code's and VASP's mean charges of an element differed by 0.01 e in the median, and by about 0.3 e at most, in perchlorates, where our DFT code's match a calculation with all the electrons."}, "notes": ["Sites are numbered by element in the order of the structure's list, and are given only where an element's atoms differ by 0.05 e or more.", "A Bader charge is not an oxidation state: in a salt it's usually smaller, and in an alloy it also counts how the atoms share the space.", "Our own script averages the atoms' charges, and gives any maximum of the density on a bond between two like atoms of a non-metal or metalloid to those atoms.", "The remaining notes are on the crystal's structure and ground state.", "r²SCAN can choose the wrong magnetic order, or give one to a crystal that really has none."], "caution": "The crystal's structure or ground state is in some doubt; see the notes after the results.", "values": {"mean_charges_e": {"Rb": 0.94, "Na": 0.91, "Ag": 1.79, "F": -0.61}, "charges_of_unlike_sites_e": {"F1": -0.58, "F2": -0.58, "F3": -0.66}, "mean_basin_volumes_Å3": {"Rb": 27.3, "Na": 8.3, "Ag": 11.1, "F": 17.4}}, "structure": {"cell": {"a": 5.872, "b": 9.614, "c": 5.929, "beta": 91.28}, "sites": [["Rb", "2a", 0, 0, 0], ["Na", "2b", 0, 0.6758, 0.5], ["Ag", "2b", 0, 0.3322, 0.5], ["F", "4c", 0.1391, 0.4774, 0.6792], ["F", "4c", 0.1545, 0.1926, 0.6795], ["F", "4c", 0.217, 0.821, 0.7092]], "relaxed_in": "r²SCAN", "starting_structure": "a calculated one from the Alexandria database"}, "ground_state": {"method": "r²SCAN", "program": "our DFT code", "energy_above_hull_meV_per_atom": 30, "magnetic_order": "ferromagnetic", "kind_of_order_is_decided_in_this_method": false}, "notes_on_the_results": {"notes": ["The basins leave out 10% of the cell, where the density is under 0.001 electrons per bohr³.", "The remaining notes are on the crystal's structure and ground state.", "The magnetic order is undecided, since the lowest states are too close to rank with confidence.", "Without a U, the gap in r²SCAN of a compound with moments on an open d shell can be several times too narrow."]}, "run_times": {"this_property": ["Our DFT code, r²SCAN single point with Bader charges (9 atoms, 240 k-points, spin-polarised): 18 s on 16 vCPUs (Intel Xeon)."]}}